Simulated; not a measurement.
{"formula": "Na2UTiS4", "space_group": "P2/m", "property": "refractive index and optical absorption", "method": {"name": "r²SCAN by independent particles, moved to HSE06's gap, without excitons, local fields, phonons or spin–orbit coupling", "program": "dft", "known_error": "We have no test on magnets, and in our tests on 54 other crystals with direct gaps over 1.2 eV, it missed the refractive index measured below the gap by 3% on average."}, "notes": ["Spin–orbit coupling, which is left out, splits a partly filled f shell, and may change the gap and this spectrum markedly.", "HSE06 can hold up moments and open a false gap in a compound that is really a metal, as many with one d electron or a mixed valence are.", "The onsets share the error of HSE06's gap. We have no test on such magnets, and in our tests on four magnetic dioxides of actinides HSE06 missed the measured gap by 0.3 eV on average.", "The remaining notes are on the crystal's structure and ground state.", "A partly filled 5f shell has several states in r²SCAN, and a calculation can end in one that is up to 0.1 eV per atom above the lowest, with another gap and another ranking of the magnetic orders.", "The ground state's moments on uranium are the spins alone, without the orbital moments that spin–orbit coupling brings. The real moments on uranium, and their order, may be quite different, or they may vanish.", "r²SCAN puts the filled 5f levels of uranium too high and the empty ones too low, so the real gap may be much wider than r²SCAN's.", "r²SCAN can choose the wrong magnetic order, or give one to a crystal that really has none."], "caution": "Some of these results are doubtful; see the notes after them.", "structure": {"cell": {"a": 6.565, "b": 3.858, "c": 7.023, "beta": 108.14}, "sites": [["Na", "1a", 0, 0, 0], ["Na", "1e", 0.5, 0.5, 0], ["U", "1f", 0, 0.5, 0.5], ["Ti", "1g", 0.5, 0, 0.5], ["S", "2m", 0.2581, 0, 0.7328], ["S", "2n", 0.277, 0.5, 0.2859]], "relaxed_in": "r²SCAN", "starting_structure": "a calculated one from the Alexandria database"}, "values": {"refractive_index_at_long_wavelengths": 3.03, "electronic_permittivity": 9.19, "refractive_index_at_589_nm": 2.19, "refractive_index_at_589_nm_by_polarisation": {"along b": 2.16, "at 10° from a": 2.31, "nearly perpendicular to the ab plane": 2.51}, "birefringence_at_long_wavelengths": 1.185, "birefringence_at_589_nm": 0.351, "abbe_number": null, "onset_of_direct_absorption_at_1_per_μm_eV": 1.2, "onset_above_band_gap_eV": 0.09, "onset_of_direct_absorption_at_10_per_μm_eV": 1.36, "direct_absorption_at_589_nm_per_μm": 31, "efficiency_of_an_ideal_solar_cell_0.5_μm_thick_by_direct_absorption_percent": 30.0}, "ground_state": {"method": "r²SCAN", "program": "dft", "energy_above_hull_meV_per_atom": 36, "magnetic_order": "antiferromagnetic", "kind_of_order_is_decided_in_this_method": false}, "notes_on_the_results": {"notes": ["Every transition is moved up by 0.99 eV, which makes the least direct gap 1.20 eV, as in HSE06. The band gap in HSE06 is 1.11 eV, and without phonons nothing is absorbed between the two.", "The transition across r²SCAN's least direct gap is weak: its Kane energy 2|p|²/m is 0.08 eV, as a mean over polarisations. No transition at that point up to 3.0 eV higher has a mean Kane energy of 1 eV.", "Some polarisation reaches 1 per μm at 1.20 eV, and at 1.92 eV all of them do, a spread of 0.72 eV. The first polarisation lies along b and the last nearly perpendicular to the ab plane, 90° apart.", "Up to 8 eV, the mean ε₂, smoothed by 0.1 eV, has peaks of 12 at 1.7 eV, 1.3 at 3.1 eV and 6.1 at 6.7 eV.", "Light of 589 nm lies above the direct gap, so the index there is the real part of a complex one, which we haven't tested and which can change fast with the wavelength. The mean index doesn't rise from 656 nm to 486, where it is 2.11 and 1.31, so it has no Abbe number.", "Sunlight (AM1.5G) offers 43.9 mA/cm² above the band gap of 1.11 eV, of which a film 500 nm thick on a mirror, with no reflection at its front, absorbs 39.8 by direct transitions. With only the radiative loss of a perfect absorber with that gap, a film's efficiency would be 30.0%. That is as uncertain as the absorption near the edge.", "The shift exceeds the gap that it corrects, so the strength of the absorption near the edge is uncertain. Where that absorption is strong, the index is uncertain too, even at long wavelengths. In a magnet one shift for all transitions is crude, and those within an ion's own shell, which colour many such crystals, are missing. With uranium, spin–orbit coupling could lower the edge by anything from almost nothing to about 1.2 eV, and no value from this spectrum is corrected for that. If p, d or f levels of uranium form a band edge, spin–orbit coupling mixes them, which can brighten a weak or forbidden transition, though not one that parity forbids, and can shrink the spread between polarisations. r²SCAN misplaces the f levels of uranium, so the transitions from or to them are unreliable.", "The remaining notes are on the crystal's structure and ground state.", "The magnetic order is undecided, since the lowest states are too close to rank with confidence."]}, "run_times": {"this_property": ["HSE06 single point with band energies, 2 runs (16 atoms, 24 k-points, bands at 9 k-points, spin-polarised): 6.6 to 30 min each on 16 vCPUs (Intel Xeon).", "PBEsol+U single point, 2 runs (16 atoms, 8 k-points, spin-polarised): 17 s to 2.5 min each on 4 vCPUs (Intel Xeon).", "PBEsol+U search for the lowest filling of the orbitals (16 atoms, 8 k-points, spin-polarised, light settings): 3.3 min on 4 vCPUs (Intel Xeon).", "r²SCAN single point with independent-particle optics, 2 runs (16 atoms, 200 k-points, spin-polarised): 50 s (1 k-point for the optics, 54 empty bands) and 21 min (99 empty bands, k·p interpolation between the k-points) on 16 vCPUs (Intel Xeon).", "Together these used 16 vCPU-hours."]}}